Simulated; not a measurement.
{"formula": "Sr3Cu4Au2", "space_group": "C2/m", "property": "Mössbauer parameters", "of": {"nucleus": "197Au"}, "method": {"name": "r²SCAN", "program": "dft", "known_error": "Those of linear gold(I) were 11 to 38% too small, and those of square-planar gold(III) up to 1.9 mm/s off, most of all where the measured one is near zero."}, "notes": ["Spin–orbit coupling is left out, which can move the gradients at and beside Au. In our tests it moved some heavy elements' by next to nothing, and Bi's in Bi₂Se₃ by over half.", "The line was fitted to shifts from −1.47 to +2.45 mm/s, so one outside that range may be further off."], "structure": {"cell": {"a": 11.318, "b": 4.369, "c": 8.685, "beta": 103.59}, "sites": [["Sr", "2a", 0, 0, 0], ["Sr", "4i", 0.3337, 0, 0.3329], ["Cu", "4i", 0.0522, 0, 0.3947], ["Cu", "4i", 0.2736, 0, 0.9511], ["Au", "4i", 0.3873, 0, 0.7242]], "relaxed_in": "r²SCAN", "starting_structure": "a calculated one from the Alexandria database"}, "values": {"sites": {"Au": {"isomer_shift_mm_per_s": null, "quadrupole_splitting_mm_per_s": 2.51, "Vzz_1e21_V_per_m2": 23.6, "asymmetry": 0.13, "Vzz_axis": "at 90° to its shortest bond (to Cu)"}}}, "ground_state": {"method": "r²SCAN", "program": "dft", "energy_above_hull_meV_per_atom": 61, "magnetic_order": "none"}, "notes_on_the_results": {"notes": ["The parameters are for atoms at rest. Velocities are for the γ ray of 77.3 keV. The splitting has the sign of eQVzz, for the ground level's tabulated quadrupole moment Q of +547 mb (Stone, IAEA, INDC(NDS)-0833, 2021).", "At Au the isomer shift comes out as +6.45 mm/s.", "By Löwdin's projections in the DFT code, Au's d orbitals hold 9.72 electrons, and dxy + dx²−y² − (dxz + dyz)/2 − dz² is −0.01, with z along the axis of Vzz. These counts move charge from anions to cations, so they compare only between sites with like neighbours, and to about 0.03 electron. A positive imbalance makes Vzz more positive, but uneven p orbitals, which aren't counted, often outweigh it.", "The isomer shift is against a source in Pt, from the density at the nucleus by a straight line that is fitted to the measured shifts of 12 sites. It misses those by nearly a fifth of their range, so the shift isn't given as a value."]}, "run_times": {"this_property": ["r²SCAN single point with electric field gradients (9 atoms, 1,920 k-points): 34 s on 16 vCPUs (Intel Xeon).", "r²SCAN single point with electric field gradients on a coarser k-mesh as a check (9 atoms, 960 k-points): 2.0 min on 4 vCPUs (Intel Xeon).", "r²SCAN single point (9 atoms, 480 k-points): 19 s on 16 vCPUs (AMD EPYC).", "Together these used 22 vCPU-minutes."]}}